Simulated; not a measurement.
{"formula": "C16H16N2O4S", "space_group": "P2_1", "property": "band gap", "method": {"name": "HSE06, without phonons or spin–orbit coupling, but for the values that name the coupling", "program": "dft", "known_error": ""}, "notes": ["HSE06's band edges were sought on its k-mesh, at points where the ground state's bands lie at or near their edges, and where its own levels pointed to a narrower gap. So a place that symmetry doesn't fix is usually taken from those bands, and is only rough.", "Coordinates of k are in the reciprocal axes of the conventional cell."], "values": {"band_gap_eV": 2.72, "gap_type": "indirect", "valence_top_at": "Γ", "conduction_bottom_at": "near k = (0.43, 0, −0.14)", "least_direct_gap_eV": 2.76, "least_direct_gap_at": "zone-boundary point k = (0.5, 0, 0)", "band_gap_with_spin_orbit_eV": 2.72}, "structure": {"cell": {"a": 5.33, "b": 7.894, "c": 17.367, "beta": 95.68}, "sites": [["C", "2a", 0.0049, 0, 0.2418], ["C", "2a", 0.0432, 0.5021, 0.4654], ["C", "2a", 0.0443, 0.325, 0.7275], ["C", "2a", 0.0951, 0.0459, 0.8718], ["C", "2a", 0.0996, 0.7425, 0.8649], ["C", "2a", 0.1022, 0.2304, 0.0902], ["C", "2a", 0.101, 0.5043, 0.5453], ["C", "2a", 0.1131, 0.5325, 0.0865], ["C", "2a", 0.15, 0.5668, 0.3302], ["C", "2a", 0.2029, 0.5795, 0.4172], ["C", "2a", 0.2027, 0.898, 0.8474], ["C", "2a", 0.21, 0.3776, 0.0654], ["C", "2a", 0.3183, 0.5849, 0.5779], ["C", "2a", 0.3325, 0.4447, 0.2969], ["C", "2a", 0.4199, 0.661, 0.45], ["C", "2a", 0.4766, 0.664, 0.5297], ["H", "2a", 0.0256, 0.9415, 0.4186], ["H", "2a", -0.0069, 0.0942, 0.2877], ["H", "2a", 0.0433, 0.0227, 0.6837], ["H", "2a", 0.1266, 0.9385, 0.5592], ["H", "2a", 0.1694, 0.1686, 0.8584], ["H", "2a", 0.1866, 0.0126, 0.2183], ["H", "2a", 0.1775, 0.1082, 0.0757], ["H", "2a", 0.2871, 0.4297, 0.2347], ["H", "2a", 0.336, 0.7797, 0.2847], ["H", "2a", 0.3226, 0.3203, 0.3236], ["H", "2a", 0.3632, 0.9012, 0.8139], ["H", "2a", 0.3686, 0.373, 0.0312], ["H", "2a", 0.3657, 0.5852, 0.6402], ["H", "2a", 0.3531, 0.2275, 0.4463], ["H", "2a", 0.4528, 0.2214, 0.5867], ["H", "2a", 0.5256, 0.4911, 0.3082], ["O", "2a", 0.1756, 0.8214, 0.0929], ["O", "2a", 0.261, 0.2743, 0.7218], ["O", "2a", 0.4153, 0.6729, 0.0251], ["O", "2a", 0.4628, 0.6186, 0.7897], ["N", "2a", 0.1631, 0.7324, 0.2927], ["N", "2a", 0.2425, 0.6861, 0.0665], ["S", "2a", 0.2506, 0.5555, 0.8318]], "relaxed_in": "r²SCAN+rVV10", "starting_structure": "a measured one from the Crystallography Open Database"}, "ground_state": {"method": "r²SCAN+rVV10", "program": "dft", "energy_above_hull_meV_per_atom": 293, "band_gap_eV": 2.0, "magnetic_order": "none"}, "notes_on_the_results": {"notes": ["Spin–orbit coupling doesn't change the gap in r²SCAN on this structure, and so is taken not to change HSE06's."]}, "run_times": {"this_property": ["HSE06 single point with band energies (78 atoms, 18 k-points, bands at 8 k-points): 87 s on 32 vCPUs (Intel Xeon).", "r²SCAN single point, 2 runs (78 atoms): 18 s (12 k-points) and 39 s (56 k-points) on 16 vCPUs (Intel Xeon).", "r²SCAN single point with band energies, 6 runs (78 atoms, 12 k-points): from 9 s (bands at 10 k-points) to 61 s (bands at 36 k-points) on 16 vCPUs, summing to 3.6 min.", "r²SCAN+SOC single point with band energies (78 atoms, 12 k-points, with a search for the band edges over many further k-points): 6.2 min on 16 vCPUs (Intel Xeon).", "Together these used 3.6 vCPU-hours.", "Of these, the runs added for a study of the band edges with spin–orbit coupling (methods run: r²SCAN, r²SCAN+SOC) used 2.9 vCPU-hours.", "A calculation may also rest on runs that weren't added for it."]}}